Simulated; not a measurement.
{"formula": "CsHoCdTe3", "space_group": "Cmcm", "property": "dielectric response", "method": {"name": "r²SCAN perturbation theory for the field, and r²SCAN+rVV10 finite displacements for the vibrations, at 0 K", "program": "our DFT code", "known_error": "In our tests against measurements, in r²SCAN, electronic permittivities of main-group and closed-shell compounds were typically 4% too high (65 crystals), and static ones under 20 were 4% off (85, mostly measured at room temperature), but no tested crystal had 4f in the core without being an oxide."}, "notes": ["The indices and the reflectance, at normal incidence, hold well below the gap and above the vibrations, and the polarisability is by Clausius and Mossotti's relation. A single permittivity is a mean over directions, and the single index and the reflectance follow from the mean electronic permittivity. The principal indices are listed lowest first, and the birefringence is their spread.", "Tensors have x along a and y in the plane of a and b, and a Born tensor is that of the atom at its site's listed position, with a row for each direction of the field. An element's sites are numbered in the structure's order.", "The listed frequencies are harmonic, at Γ and transverse, with each degenerate set given once. Stability away from Γ wasn't calculated.", "The values leave out spin–orbit coupling.", "The remaining notes are on the crystal's structure and ground state.", "Ho is calculated as trivalent, with its 4f electrons held in the core, so their moment and levels are left out. Its PAW file is pslibrary's, regenerated with an added f projector that was set by agreement with VASP.", "The gap in r²SCAN+rVV10 is typically 20 to 30% too narrow, by our tests.", "With spin–orbit coupling a gap in r²SCAN+rVV10 is usually too narrow, so it needn't be nearer the real one than the gap without.", "The ground state's values with spin–orbit coupling are our DFT code's without it, plus the changes that VASP finds in r²SCAN, since our DFT code can't add it with our PAW files that hold 4f electrons in the core."], "caution": "The crystal's structure or ground state is in some doubt; see the notes after the results.", "values": {"static_permittivity": 11.7, "electronic_permittivity": 6.08, "ionic_permittivity": 5.65, "refractive_index": 2.47, "principal_refractive_indices": [2.198, 2.569, 2.612], "birefringence": 0.414, "reflectance_below_the_gap": 0.179, "electronic_polarisability_Å3_per_formula_unit": 33.0, "static_permittivity_tensor": [[13.7, 0, 0], [0, 7.32, 0], [0, 0, 14.2]], "electronic_permittivity_tensor": [[6.6, 0, 0], [0, 4.83, 0], [0, 0, 6.82]], "born_charges_e": [{"site": "Cs", "mean": 1.42, "tensor": [[1.08, 0, 0], [0, 1.88, 0], [0, 0, 1.3]]}, {"site": "Ho", "mean": 3.54, "tensor": [[4.55, 0, 0], [0, 1.72, 0.3], [0, 0.24, 4.36]]}, {"site": "Cd", "mean": 1.56, "tensor": [[1.87, 0, 0], [0, 0.82, 0], [0, 0, 1.98]]}, {"site": "Te1", "mean": -2.21, "tensor": [[-2.19, 0, 0], [0, -1.2, 0], [0, 0, -3.24]]}, {"site": "Te2", "mean": -2.16, "tensor": [[-2.66, 0, 0], [0, -1.61, 0.06], [0, 0.1, -2.2]]}], "infrared_active_frequencies_cm-1": [30, 50, 55, 56, 56, 67, 69, 91, 96, 105, 121, 123, 131, 132, 164, 170], "permittivity_that_each_adds": [0.0, 0.04, 0.12, 0.01, 0.1, 0.54, 0.5, 0.0, 2.08, 1.73, 0.0, 0.01, 0.09, 0.23, 0.12, 0.08], "other_optical_frequencies_cm-1": [38, 39, 39, 48, 56, 59, 64, 85, 87, 96, 99, 109, 122, 128, 131, 143, 167], "highest_polar_longitudinal_frequency_cm-1": 175}, "structure": {"cell": {"a": 4.476, "b": 16.729, "c": 11.731}, "sites": [["Cs", "4c", 0, 0.2512, 0.25], ["Ho", "4a", 0, 0, 0], ["Cd", "4c", 0, 0.5414, 0.25], ["Te", "4c", 0, 0.936, 0.25], ["Te", "8f", 0, 0.3758, 0.5442]], "relaxed_in": "r²SCAN+rVV10", "starting_structure": "a measured one from the Crystallography Open Database"}, "ground_state": {"method": "r²SCAN+rVV10", "program": "our DFT code", "energy_above_hull_meV_per_atom": 0, "magnetic_order_without_4f_moments": "none"}, "notes_on_the_results": {"notes": ["Of the 5.65 that the ions add to the mean permittivity, 2.08 comes from the vibration at 96 cm⁻¹ (kinetic energy 54% Ho and 45% Te), 1.73 from that at 105 cm⁻¹ (56% Te and 35% Ho) and 0.54 from that at 67 cm⁻¹ (37% Te, 33% Ho and 24% Cd). The lowest vibration that adds 0.1 or more is at 55 cm⁻¹ (51% Cs, 28% Te and 21% Ho), and adds 0.12. The polar vibrations' mean frequency, weighted by what each adds and taken over inverse squares, is 89 cm⁻¹.", "The lowest optical vibration's kinetic energy is 41% Te, 31% Ho and 27% Cs, and the highest one's 48% Cd and 42% Te.", "The structure's symmetry forbids piezoelectricity.", "The remaining notes are on the crystal's structure and ground state.", "The ground state's band edges weren't searched for again with spin–orbit coupling, so its gap with that may be too wide."]}, "run_times": {"this_property": ["Our DFT code, r²SCAN+rVV10 finite-difference Γ-point phonons with their ground state (12 atoms, 48 k-points): 6.3 min on 16 vCPUs (AMD EPYC).", "Our DFT code, r²SCAN DFPT permittivity and Born charges with their ground state (12 atoms, 48 k-points, 256-point k-mesh for the field's response in a reduced basis): 4.9 min on 16 vCPUs (AMD EPYC).", "Together these used 3.0 vCPU-hours."]}}